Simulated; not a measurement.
{"formula": "La2ZnSn", "space_group": "P4/mmm", "property": "optical response and colour of a metal", "method": {"name": "r²SCAN", "program": "dft", "known_error": "In our tests on 21 metals, its reflectance near 633 nm missed the measured one by 4 percentage points in the median, but by 19 to 28 in copper, TiN and AuAl₂, and in an earlier test by 38 in VN."}, "notes": ["The spectrum is that of independent particles, without local fields or spin–orbit coupling. The free electrons' damping isn't calculated, but taken as 0.1 eV. The transitions between bands are smeared by 0.1 eV, and their lifetimes, which would smooth peaks and dips, are left out.", "A reflectance is a flat surface's at normal incidence, and the colour is that of its mirror reflection in daylight. They and ε are means over polarisations. The film is free-standing and has that mean ε, and the sunlight is AM1.5G. The sphere is far smaller than the wavelength, and a value for a range is a mean over photon energy.", "r²SCAN misplaces the f levels of La, so the transitions from or to them are unreliable.", "The lowest plasmon is taken as the first energy at which ε₁ rises through zero with an ε₂ under 2, or under 5 if that zero is sharp. The strongest peak of energy loss can lie far higher. Over 8 eV ε₁ often grazes zero, so the plasmon can be many eV wide, and another zero could have counted. Its energy hasn't been tested against measurement."], "values": {"unscreened_plasma_energy_of_free_electrons_eV": 2.98, "least_unscreened_plasma_energy_over_polarisations_eV": 2.89, "polarisation_of_plasmon_and_onset": "none, as they are those of the mean ε", "lowest_plasmon_eV": 12.11, "interband_onset_eV": null, "reflectance_percent": {"450 nm": 52, "550 nm": 56, "633 nm": 58, "650 nm": 58}, "permittivity_at_633_nm": {"ε1": -3.9, "ε2": 21}, "interband_ε2": {"0.5 eV": 51, "0.75 eV": 36, "1 eV": 40, "1.25 eV": 33, "1.5 eV": 26, "2 eV": 21, "3 eV": 11, "5 eV": 8.0}, "plasmonic_quality_−ε1/ε2_at_633_nm": 0.18, "colour_CIELAB": {"L*": 80, "a*": 3, "b*": 4, "C*": 4}, "sunlight_absorbed_by_an_opaque_piece_percent": 42, "daylight_through_a_10_nm_film_percent": 26, "width_of_hyperbolic_range_eV": 0.0, "absorption_of_a_small_sphere_in_water_um2_per_um3": {"400 to 700 nm": 18, "700 to 1350 nm": 4.9}, "mean_interband_ε2_from_800_to_2500_nm": 36}, "structure": {"cell": {"a": 5.261, "c": 4.179}, "sites": [["La", "2e", 0, 0.5, 0.5], ["Zn", "1a", 0, 0, 0], ["Sn", "1c", 0.5, 0.5, 0]], "relaxed_in": "r²SCAN", "starting_structure": "a calculated one from the Alexandria database"}, "ground_state": {"method": "r²SCAN", "program": "dft", "energy_above_hull_meV_per_atom": 104, "magnetic_order": "none"}, "notes_on_the_results": {"notes": ["The free electrons' plasma energy is 2.98 eV (2.9 across c and 3.1 along c). The mean ε₁ first rises through zero at 0.65 eV, but with an ε₂ of 43 that is too damped to count as a plasmon. The lowest zero that is sharp, or has little loss, is the plasmon at 12.11 eV.", "The mean ε₂ of the transitions between bands is already over 1 at 0.3 eV, the lowest energy that is looked at, so no onset is given. A clear window, in which it stays under 1 just above the plasmon, is looked for only where the plasmon lies under 5 eV.", "At 633 nm, depending on the polarisation, it reflects 59% across c and 57% along c, a contrast of 2 points.", "The absorption of a small sphere of it in water has no strong, clear peak between 0.5 and 5 eV, but rises to 62 μm² per μm³ by 5 eV. The sphere's plasmon needs ε₁ near −3.5 and a small ε₂.", "From 4.52 eV to 5.43 eV, ε₁ is negative for one polarisation and positive for another, and that is the widest of several such stretches. But to count as hyperbolic it has to be larger in size than ε₂ in both, and no such range is 0.05 eV wide. Within that stretch it comes nearest at 5.32 eV, where ε is −4.1 + 6.6i across c and 0.55 + 7.2i along c."]}, "run_times": {"this_property": ["r²SCAN single point with independent-particle optics (4 atoms, 504 k-points, 252-point k-mesh for the optics, 81 bands, k·p interpolation between the k-points): 76 s on 4 vCPUs (Intel Xeon)."]}}